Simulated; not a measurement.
{"formula": "KLi2YI6", "space_group": "R3", "property": "electric field gradients and quadrupole couplings", "method": {"name": "r²SCAN+rVV10", "program": "dft", "known_error": "In our tests on 74 crystals, 83 quadrupole couplings of various elements lay typically 10% from the measured ones, and within 25% four times in five, though small ones can be far off."}, "notes": ["The gradients are for atoms at rest. Vzz is the tensor's principal value of largest size. A coupling is the size of eQVzz/h, for the isotope's tabulated quadrupole moment Q (Stone, IAEA, INDC(NDS)-0833, 2021). A site's number counts its element's sites in the structure's order.", "Spin–orbit coupling is left out, which can move the gradients at and beside I. In our tests it moved some heavy elements' by next to nothing, and Bi's in Bi₂Se₃ by over half.", "The remaining notes are on the crystal's structure and ground state.", "The gap of a halide in r²SCAN+rVV10 is typically 25 to 35% too narrow, by our tests.", "With spin–orbit coupling a gap in r²SCAN+rVV10 is usually too narrow, so it needn't be nearer the real one than the gap without."], "caution": "Some of these results are doubtful; see the notes after them.", "values": {"sites": {"K": {"Vzz_1e21_V_per_m2": 0.47, "asymmetry": 0.0, "isotope": "39K", "quadrupole_coupling_size_MHz": 0.69, "highest_NQR_line_MHz": 0.345}, "Li1": {"Vzz_1e21_V_per_m2": 0.0}, "Li2": {"Vzz_1e21_V_per_m2": -0.006, "asymmetry": 0.0, "isotope": "7Li", "quadrupole_coupling_size_MHz": 0.0058, "highest_NQR_line_MHz": 0.0029}, "Y": {"Vzz_1e21_V_per_m2": 0.32, "asymmetry": 0.0}, "I1": {"Vzz_1e21_V_per_m2": 14.8, "asymmetry": 0.9, "Vzz_axis": "towards a neighbouring Y", "isotope": "127I", "quadrupole_coupling_size_MHz": 247, "highest_NQR_line_MHz": 66.3}, "I2": {"Vzz_1e21_V_per_m2": -13.2, "asymmetry": 0.61, "Vzz_axis": "at 73° to its shortest bond (to Li)", "isotope": "127I", "quadrupole_coupling_size_MHz": 220, "highest_NQR_line_MHz": 62.1}}}, "structure": {"cell": {"a": 7.743, "c": 21.259}, "sites": [["K", "3a", 0, 0, 0], ["Li", "3a", 0, 0, 0.193], ["Li", "3a", 0, 0, 0.7002], ["Y", "3a", 0, 0, 0.5145], ["I", "9b", 0.0041, 0.3283, 0.7768], ["I", "9b", 0.0655, 0.7278, 0.2715]], "relaxed_in": "r²SCAN+rVV10", "starting_structure": "a calculated one from the Alexandria database"}, "ground_state": {"method": "r²SCAN+rVV10", "program": "dft", "energy_above_hull_meV_per_atom": 34, "magnetic_order": "none"}, "notes_on_the_results": {"notes": ["By Löwdin's projections, I1's p orbital along the axis of Vzz holds 1.77 electrons, and the two across it 1.88 each on average; I2's p orbital along the axis of Vzz holds 1.90 electrons, and the two across it 1.82 each on average. These counts move charge from anions to cations, so they compare only between sites with like neighbours, and to about 0.03 electron. In our tests an imbalance of under 0.2 electron followed the gradient poorly.", "At Li1, Vzz is under 0.005 in size, and is counted as zero.", "Where the asymmetry is near 1, Vzz's sign and axis say little."]}, "run_times": {"this_property": ["r²SCAN+rVV10 single point with electric field gradients (10 atoms, 100 k-points): 60 s on 4 vCPUs (Intel Xeon).", "r²SCAN+rVV10 single point (10 atoms, 100 k-points): 75 s on 4 vCPUs (Intel Xeon).", "Together these used 9.0 vCPU-minutes."]}}